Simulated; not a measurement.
{"formula": "Mg0.75Mn0.25CuSb", "space_group": "F-43m", "property": "random alloy", "of": {"alloy": "Mg1-xMnxCuSb", "x": 0.25}, "method": {"name": "r²SCAN on a special quasirandom cell of 60 atoms, at 0 K and without the entropy of mixing", "program": "The DFT code, and icet 4.0 for the arrangement", "known_error": "We have no test on such alloys, and in our tests on eight alloys of two metals, the mixing energy missed the measured or fitted one by 17 meV per atom on average, and by 48 in Cu–Au."}, "notes": ["The cell's spins were started in the antiferromagnetic order that was found for MnCuSb. No other start was tried, so a lower state may exist, and a real alloy's spins may be disordered. The mixing energy is taken from each end member's own lowest state, which for MgCuSb has no moments.", "In our tests on metals, r²SCAN made strong magnets' moments 14% too large on average, and gave moments to many that have no magnetic order, which can also shift a mixing energy.", "Without a U, r²SCAN's gap in a compound with moments on an open d shell can be several times too narrow, or missing.", "The distances are means over each shared site's 4 nearest atoms."], "structure": {"cell": {"a": 6.161}, "sites": [[{"Mg": 0.75, "Mn": 0.25}, "4a", 0, 0, 0], ["Cu", "4c", 0.25, 0.25, 0.25], ["Sb", "4b", 0.5, 0.5, 0.5]], "relaxed_in": "r²SCAN", "starting_structure": "one between the relaxed MgCuSb and MnCuSb, both begun in the structure of MgCuSb, which is a measured one from the Crystallography Open Database"}, "values": {"mixing_energy_meV_per_atom": 2.2, "interaction_parameter_eV_per_shared_site": 0.035, "formation_energy_eV_per_atom": -0.283, "net_spin_moment_μB_per_atom": null, "mean_sizes_of_spin_moments_in_atomic_spheres_μB": {"Mn": 4.22}, "density_g_per_cm3": 6.17, "volume_Å3_per_atom": 19.49, "volume_above_vegards_law_percent": 0.0, "mean_nearest_neighbour_distances_Å": {"Mg–Cu": 2.67, "Mn–Cu": 2.65}}, "ground_state": {"method": "r²SCAN", "program": "dft", "energy_above_hull_meV_per_atom": 9}, "notes_on_the_results": {"notes": ["Among measured and predicted phases the hull is of MgCuSb (F-43m), MnSb (P6_3/mmc) and Cu, and lies 7 meV per atom below the end members in this structure, from which the mixing energy is taken.", "The mixing energy takes the end members on the cell's own k-points, and would be 2.4 meV per atom with them on their usual meshes. In our tests on small cells of metals, the k-points left errors of up to 4 meV per atom in the mixing energy.", "The cell's net moment of 0.08 μB per atom doesn't count as a value, since it depends on how this one arrangement shares the atoms between the two directions of spin.", "The structure is the supercell's average, in MgCuSb's symmetry, and the atoms lie up to 0.04 Å from its sites. A learned potential took the relaxation's first steps, and DFT finished it.", "The formation energy is relative to hcp Mg, antiferromagnetic δ-Mn (lower in r²SCAN than its usual form), fcc Cu and rhombohedral Sb."]}, "run_times": {"this_property": ["r²SCAN single point, 4 runs (3 atoms): from 4 s (8×8×8 k-mesh, light settings) to 7 s (8×8×8 k-mesh, spin-polarised, light settings) on 4 vCPUs (AMD EPYC), summing to 23 s.", "r²SCAN relaxation, 2 runs (3 atoms): 6 s (9×9×9 k-mesh, 4 steps) and 9 s (15×15×15 k-mesh, 2 steps) on 4 vCPUs (AMD EPYC).", "r²SCAN single point with band energies, 4 runs (3 atoms, 9×9×9 k-mesh): from 5 s (bands at 6 k-points) to 11 s (bands at 376 k-points) on 4 vCPUs (AMD EPYC), summing to 30 s.", "r²SCAN single point with density of states (3 atoms, 13×13×13 k-mesh): 8 s on 4 vCPUs (AMD EPYC).", "r²SCAN+SOC single point with density of states (3 atoms, 13×13×13 k-mesh): 21 s on 4 vCPUs (AMD EPYC).", "r²SCAN+SOC single point with band energies (3 atoms, 13×13×13 k-mesh, bands at 9 k-points): 17 s on 4 vCPUs (AMD EPYC).", "The learned potential PET-OMat, first guess at the structure, which DFT may not use (3 atoms): 7 s on 4 vCPUs (AMD EPYC).", "r²SCAN single point, 8 runs: from 5 s (3 atoms, 6×6×6 k-mesh, spin-polarised) to 2.0 min (6 atoms, 960 k-points, spin-polarised) on 4 vCPUs (AMD EPYC), summing to 3.7 min.", "r²SCAN single point, 3 runs (spin-polarised): from 31 s (6 atoms, 2,048 k-points) to 8.3 min (60 atoms, 96 k-points) on 16 vCPUs (AMD EPYC), summing to 9.6 min.", "r²SCAN relaxation (3 atoms, 9×9×9 k-mesh, spin-polarised, 4 steps): 10 s on 4 vCPUs (AMD EPYC).", "r²SCAN relaxation, 3 runs (spin-polarised, 4 steps): from 9 s (3 atoms, 16×16×16 k-mesh) to 8.4 min (60 atoms, 48 k-points) on 16 vCPUs (AMD EPYC), summing to 9.5 min.", "r²SCAN single point with band energies (6 atoms, 2,048 k-points, bands at 193 k-points, spin-polarised): 33 s on 16 vCPUs (AMD EPYC).", "The learned potential PET-OMat, relaxations of the shaken end members, with the choice of their supercell (60 atoms): 26 s on 4 vCPUs (AMD EPYC).", "icet and the learned potential PET-OMat, search for a special quasirandom structure, and its relaxation to start DFT from (60 atoms): 27 s on 4 vCPUs (AMD EPYC).", "Together these used 5.7 vCPU-hours.", "Of these, the runs added for a random alloy's supercell (methods run: r²SCAN, a learned potential) used 5.6 vCPU-hours.", "A calculation may also rest on runs that weren't added for it.", "Its runs, timed or not, include those on its pure end members."]}}